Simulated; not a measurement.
{"formula": "Ba2ScTaO6", "space_group": "Fm-3m", "property": "spin–orbit splittings at the band edges", "method": {"name": "r²SCAN with spin–orbit coupling", "program": "dft", "known_error": "In our tests on 11 semiconductors with no atom heavier than tellurium, r²SCAN's split-off energies were typically 5% under the measured ones (in Carrier and Wei, arXiv:cond-mat/0403409), while its gaps are usually too narrow, and its spin splittings have had only one test against measurement (Sakano et al., arXiv:1205.3005)."}, "notes": ["The bands, and so the gap, were made self-consistent with spin–orbit coupling, with no atom moved.", "The crystal has an inversion, which with time reversal keeps every level twofold, so no band's spins are split.", "The remaining notes are on the crystal's structure and ground state.", "In a wide-gap oxide of Ti, V, Nb, Ta, Mo or W, the gap in r²SCAN is typically 0 to 15% below the measured edge of absorption, by our tests."], "structure": {"cell": {"a": 8.237}, "sites": [["Ba", "8c", 0.25, 0.25, 0.25], ["Sc", "4a", 0, 0, 0], ["Ta", "4b", 0.5, 0.5, 0.5], ["O", "24e", 0.2574, 0, 0]], "relaxed_in": "r²SCAN", "starting_structure": "a calculated one from the Materials Project"}, "values": {"r²SCAN_gap_without_the_coupling_eV": 3.63, "r²SCAN_gap_with_the_coupling_eV": 3.56, "valence_top_at": "Γ", "conduction_bottom_at": "Γ", "valence_spin_splitting_meV": 0, "valence_spin_splitting_coefficient_α_eV_Å": 0, "conduction_split_off_energy_eV": 0.21, "conduction_spin_splitting_meV": 0, "conduction_spin_splitting_coefficient_α_eV_Å": 0}, "measured": ["Measured: band gap 4.66 eV (powder, diffuse reflectance)."], "ground_state": {"method": "r²SCAN", "program": "dft", "energy_above_hull_meV_per_atom": 0, "magnetic_order": "none"}, "notes_on_the_results": {"notes": ["Without the coupling, the valence edge at Γ is a threefold level. With it, the second pair of levels there lies under 1 meV lower than the first, and the third 18 meV lower. The closest fit to one threefold level has a split-off energy of 18 meV. That doesn't count as a value, since without the coupling another level lies only 213 meV beyond it, and may be among those pairs.", "Without the coupling, the conduction edge at Γ is a threefold level. With it, the edge there is fourfold, counting spins, and a twofold level lies 209 meV higher, which is the split-off energy."]}, "run_times": {"this_property": ["r²SCAN+SOC single point with band energies (10 atoms, 4×4×4 k-mesh, with a search for the band edges over many further k-points): 24 s on 16 vCPUs (Intel Xeon)."]}}